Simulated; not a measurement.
{"title": "Si₃H₈(g) → SiH(SiH₃)₂* + H*, at neighbouring atoms of two dimers in one row (bare Si and bare Si) on otherwise H-covered Si(001)-2×1", "sort": "dissociative adsorption", "process": "epitaxy on Si from the vapour, or its doping, pretreatment or contamination", "equation": "Si₃H₈(g) → SiH(SiH₃)₂* + H*", "surface": "H-covered Si(001)-2×1: rows of dimers, eight to a cell. Each dangling bond bears H, except at the reacting site. The site is neighbouring atoms of two dimers in one row (Si and Si), which are bare. What it costs to uncover a site isn't counted. In the equation, * marks a group on the surface.", "molecules": ["trisilane"], "series": [{"series": "dissociative adsorption, as the cover of the other sites changes (reaction: Si₃H₈(g) → SiH(SiH₃)₂* + H*; crystal: Si; face: (001)-2×1; at neighbouring atoms of two dimers in one row (bare Si and bare Si))", "what_changes": "the cover of the other sites", "here": "H"}, {"series": "dissociative adsorption, as the site changes (reaction: Si₃H₈(g) → SiH(SiH₃)₂* + H*; crystal: Si; face: (001)-2×1; cover of the other sites: H)", "what_changes": "the site", "here": "at neighbouring atoms of two dimers in one row (bare Si and bare Si)"}, {"series": "dissociative adsorption, as the reaction changes (crystal: Si; face: (001)-2×1; cover of the other sites: H; at neighbouring atoms of two dimers in one row (bare Si and bare Si))", "what_changes": "the reaction", "here": "Si₃H₈(g) → SiH(SiH₃)₂* + H*"}], "method": {"slab": "The slab has 7 atomic layers, and was built at the bulk's r²SCAN+rVV10 lattice constants. Its lowest two layers are held, as is the underside's ending of H. The top's reconstruction and cover were chosen, and weren't tested against others. For this record DFT relaxed all but the 64 held atoms of the slab's 158 (Si₁₁₂H₄₆), in a periodic cell of 15.37 by 15.37 Å at 90° (2.36 nm²) that is 27.5 Å high.", "dft": "Plane-wave PAW DFT in our DFT code, with a cutoff of 510 eV (around which the plane waves fade out), the single k-point (0.25, 0.25), Gaussian smearing of 0.02 eV and a dipole correction. Each gas is one molecule in a box, at the same cutoff. Structures were converged on r²SCAN+rVV10's own forces, to 0.03 eV/Å unless a doubt says otherwise, by our optimiser, in which a learned potential only chooses the next point. Each energy is then a single point with a search for lower electronic states, magnetic ones included. The values in HSE06-D3(BJ), rev-vdW-DF2 and RPBE are such single points on r²SCAN+rVV10's structures, and not those methods' own minima or saddles. RPBE has no dispersion term, so can put a state that dispersion binds, as it does a large adsorbed molecule, far too high.", "search": "Paths were searched with the potential PET-MAD (PET-MAD-S 1.6, learned from r²SCAN without spin), with D3(BJ) added. From 2 choices of reacting atoms it relaxed 112 poses with the bonds half made, tried to climb from 19 of them to saddles, and drove the bonds from 10 other starts, and found 7 paths, repeats included. 2 of the lowest paths were then tried in DFT. The record gives one that runs downhill from the gas if there is one, and otherwise the lowest, preferring those without side reactions. Each saddle has a negative curvature in DFT, and was followed down on both sides. A lower path, or another reaction altogether, may exist. Any barrier between the gas and the path's start wasn't searched for in DFT.", "zero_point_terms": "They are harmonic, from the vibrations of 20 atoms at and around the reacting bonds, with all the others held. Each is for r²SCAN+rVV10's own states, and needn't suit a method whose value is between others."}, "known_errors": ["This sort of step missed our check against measurements. Against 3 measured activation energies of hydrides' and HCl's sticking on Si(001) and Ge(001), with zero-point terms added and the lowest of our mechanisms for each, r²SCAN+rVV10 was off by 0.33 eV on average (98% of their mean size), and too low in each. On the same structures the error was 0.26 eV (77%) in HSE06-D3(BJ), 0.21 eV (62%) in rev-vdW-DF2, 0.19 eV (57%) in RPBE. An apparent activation energy of sticking is only a rough measure of the saddle's energy from the gas.", "In 94 random steps of this kind, a second search with two to four times the tries found a path more than 0.1 eV lower, or one with no barrier, in 6, where barriers averaged 1.0 eV. Six slower ones hadn't ended, and neither search can find a mechanism that wasn't among its routes.", "On our structures, mostly of non-metals, VASP's single points repeated 133 of r²SCAN+rVV10's barriers to 0.008 eV on average (1% of their mean size), and 159 reaction energies to 0.012 eV (1%). A finer k-mesh moved such values by under 0.01 eV on average (under 1%), and by 0.17 eV at most.", "Energies are electronic ones, extrapolated to no smearing, with no zero-point, thermal or entropy terms and no spin–orbit coupling. They hold for this slab and coverage, and the slab's size wasn't varied for this case."], "doubts": ["Some of these results are doubtful; see the notes after them."], "reacting_bonds": {"site_and_mechanism": "SiH(SiH₃)₂ goes to a surface Si atom and H to the other", "bonds_to_form": ["Si159–Si15", "H168–Si11"], "bonds_to_break": ["Si159–H168"]}, "outcome": "One saddle was found on the path.", "values": [{"quantity": "barrier", "definition": "The energy of the saddle less that of the adsorbed complex. The path itself starts 0.10 eV above the latter, and no barrier between those two was calculated. In RPBE, another of the path's saddles or minima gives a larger value, which is the one given.", "eV": {"r²SCAN+rVV10": 0.15, "HSE06-D3(BJ)": 0.25, "rev-vdW-DF2": 0.13, "RPBE": -0.06}, "agreement": "The slab's 3 methods with dispersion span 0.12 eV, or 80% of r²SCAN+rVV10's value. RPBE, without dispersion, has the opposite sign to r²SCAN+rVV10.", "zero_point_term_to_add_eV": {"r²SCAN+rVV10": -0.03}}, {"quantity": "saddle's energy from the gas", "definition": "The energy of the saddle less that of the reactants apart. It's negative where the saddle lies below the gas's level.", "eV": {"r²SCAN+rVV10": -0.42, "HSE06-D3(BJ)": -0.64, "rev-vdW-DF2": -0.64, "RPBE": 0.17}, "agreement": "The slab's 3 methods with dispersion agree on the sign, and span 0.22 eV, or 52% of r²SCAN+rVV10's value. RPBE, without dispersion, has the opposite sign to r²SCAN+rVV10.", "zero_point_term_to_add_eV": {"r²SCAN+rVV10": -0.02}}, {"quantity": "reverse barrier", "definition": "The energy of the saddle less that of the path's end.", "eV": {"r²SCAN+rVV10": 2.36, "HSE06-D3(BJ)": 2.39, "rev-vdW-DF2": 2.13, "RPBE": 2.11}, "agreement": "The slab's 3 methods with dispersion span 0.26 eV, or 11% of r²SCAN+rVV10's value.", "zero_point_term_to_add_eV": {"r²SCAN+rVV10": -0.07}}, {"quantity": "largest rise", "definition": "Each method's own largest rise from one state to a later one, between the reactants and the products, among the states that it calculated. In r²SCAN+rVV10 it's from the adsorbed complex to the saddle.", "eV": {"r²SCAN+rVV10": 0.15, "HSE06-D3(BJ)": 0.25, "rev-vdW-DF2": 0.13, "RPBE": 0.28}, "agreement": "The slab's 3 methods with dispersion span 0.12 eV, or 80% of r²SCAN+rVV10's value.", "zero_point_term_to_add_eV": {"r²SCAN+rVV10": -0.03}}, {"quantity": "adsorption energy", "definition": "The energy of the adsorbed complex less that of the reactants apart. It's negative where the gas binds, before it reacts. Only places near the reacting sites were searched.", "eV": {"r²SCAN+rVV10": -0.57, "HSE06-D3(BJ)": -0.89, "rev-vdW-DF2": -0.77, "RPBE": 0.28}, "agreement": "The slab's 3 methods with dispersion agree on the sign, and span 0.32 eV, or 56% of r²SCAN+rVV10's value. RPBE, without dispersion, has the opposite sign to r²SCAN+rVV10.", "zero_point_term_to_add_eV": {"r²SCAN+rVV10": 0.01}}, {"quantity": "reaction energy", "definition": "The energy of the path's end less that of the reactants apart. It's negative where the step releases energy. The product is the minimum in which this path ends, and may not be the lowest.", "eV": {"r²SCAN+rVV10": -2.78, "HSE06-D3(BJ)": -3.04, "rev-vdW-DF2": -2.77, "RPBE": -1.94}, "agreement": "The slab's 3 methods with dispersion agree on the sign, and span 0.27 eV, or 10% of r²SCAN+rVV10's value. RPBE, without dispersion, has the same sign as r²SCAN+rVV10.", "zero_point_term_to_add_eV": {"r²SCAN+rVV10": 0.05}}], "rate_constants": {"about": "log₁₀ of rates in s⁻¹ over one saddle at one site, by harmonic transition-state theory. Each takes its method's energies, and r²SCAN+rVV10's quantum vibrations of the atoms that the zero-point terms cover, with those under 50 cm⁻¹ raised to that. The spread is that of the methods with dispersion. It isn't the whole error, since tunnelling, other paths, anharmonic motion and the other atoms' entropy are left out. None is given where a barrier is too low for the theory, or from a molecule that the method binds by under 3kT. They haven't been checked against measurements, and aren't rates of growth or etching.", "tables": [{"of": "From the gas over the saddle. It's for a free site and an ideal gas at 1 Torr, and holds while adsorbed molecules mostly desorb again. None is given where they would mostly fill the site.", "rates": [{"celsius": 400, "log10_per_second": {"r²SCAN+rVV10": 3.4, "HSE06-D3(BJ)": null, "rev-vdW-DF2": null, "RPBE": -1.0}}, {"celsius": 600, "log10_per_second": {"r²SCAN+rVV10": 2.9, "HSE06-D3(BJ)": 4.1, "rev-vdW-DF2": 4.1, "RPBE": -0.5}, "spread_in_decades": 1.2}, {"celsius": 800, "log10_per_second": {"r²SCAN+rVV10": 2.5, "HSE06-D3(BJ)": 3.6, "rev-vdW-DF2": 3.6, "RPBE": -0.2}, "spread_in_decades": 1.1}, {"celsius": 1000, "log10_per_second": {"r²SCAN+rVV10": 2.3, "HSE06-D3(BJ)": 3.2, "rev-vdW-DF2": 3.2, "RPBE": 0.0}, "spread_in_decades": 0.9}]}, {"of": "From the adsorbed complex over the saddle. The molecule can desorb instead, so this doesn't rank gases by how readily they react. In RPBE another saddle or minimum gives a larger rise, so there the step is probably slower.", "rates": [{"celsius": 400, "log10_per_second": {"r²SCAN+rVV10": 11.9, "HSE06-D3(BJ)": 11.2, "rev-vdW-DF2": 12.1, "RPBE": null}, "spread_in_decades": 0.9}, {"celsius": 600, "log10_per_second": {"r²SCAN+rVV10": 12.2, "HSE06-D3(BJ)": 11.6, "rev-vdW-DF2": 12.3, "RPBE": null}, "spread_in_decades": 0.7}, {"celsius": 800, "log10_per_second": {"r²SCAN+rVV10": 12.3, "HSE06-D3(BJ)": 11.9, "rev-vdW-DF2": 12.4, "RPBE": null}, "spread_in_decades": 0.5}, {"celsius": 1000, "log10_per_second": {"r²SCAN+rVV10": 12.4, "HSE06-D3(BJ)": 12.0, "rev-vdW-DF2": 12.5, "RPBE": null}, "spread_in_decades": 0.5}]}, {"of": "Backwards from the path's end over the saddle.", "rates": [{"celsius": 400, "log10_per_second": {"r²SCAN+rVV10": -4.4, "HSE06-D3(BJ)": -4.7, "rev-vdW-DF2": -2.7, "RPBE": -2.5}, "spread_in_decades": 2.0}, {"celsius": 600, "log10_per_second": {"r²SCAN+rVV10": -0.4, "HSE06-D3(BJ)": -0.6, "rev-vdW-DF2": 0.9, "RPBE": 1.0}, "spread_in_decades": 1.5}, {"celsius": 800, "log10_per_second": {"r²SCAN+rVV10": 2.1, "HSE06-D3(BJ)": 1.9, "rev-vdW-DF2": 3.2, "RPBE": 3.3}, "spread_in_decades": 1.3}, {"celsius": 1000, "log10_per_second": {"r²SCAN+rVV10": 3.8, "HSE06-D3(BJ)": 3.7, "rev-vdW-DF2": 4.7, "RPBE": 4.8}, "spread_in_decades": 1.0}]}]}, "notes": ["A separate search over sites and conformers found no product of this equation alone that lies more than 0.05 eV below this path's."], "states": {"about": "All of these are r²SCAN+rVV10's, unless a key names another method. An atom's number is its place in the cell, and a bonded neighbour is any atom within about 1.3 times the sum of the covalent radii, which at a saddle can be a mere contact. Energies count from the surface before the step, with any arriving gas far away. An imaginary wavenumber is from DFT's curvature along a direction that the optimiser's model gave, so its size is a lower limit. Stiff vibrations are the harmonic ones above 1300 cm⁻¹, of the atoms around the reacting bonds alone. Bader's charges are left out where their basins were doubtful, and on a slab with covalent bonds between like atoms, where their signs can mislead. Löwdin's are on another scale, and are too positive by the electrons that their orbitals miss, as their mean shows. Atoms' moments are Hirshfeld's. A slab's gap and edges are those of the whole thin slab at its k-points, surface states and underside included, so they aren't the material's own. Those points omit Γ, so they can overstate even the slab's gap, and serve only to compare states. Where a molecule has no bound empty level, its LUMO is a state of its box. The dipole is the whole cell's, and is positive where its positive end is on top.", "in_order": [{"state": "the surface before the step", "is": "a minimum", "stiff_vibrations_per_cm": [2157, 2160], "bonded_neighbours_Å": {"Si11": "Si27 2.34, Si23 2.34, Si12 2.40", "Si15": "Si31 2.34, Si27 2.34, Si16 2.40"}, "loewdin_charges_e": {"Si11": 0.03, "Si15": 0.02, "mean of all atoms": 0.04}, "moments_muB": {"cell": 0.0, "Si15": -0.57, "Si11": 0.57}, "gap_eV": {"r²SCAN+rVV10": 1.24, "HSE06-D3(BJ)": 1.55}, "band_edges_from_the_vacuum_eV": {"r²SCAN+rVV10": {"highest_filled": -5.13, "lowest_empty": -3.89}, "HSE06-D3(BJ)": {"highest_filled": -5.3, "lowest_empty": -3.74}}, "dipole_e_Å": 0.19}, {"state": "the arriving gas", "is": "a molecule of Si₃H₈", "lengths_Å": {"Si159–H168": 1.49}, "stiff_vibrations_per_cm": [2191, 2198, 2209, 2213, 2217, 2218, 2220, 2222], "bonded_neighbours_Å": {"Si159": "H169 1.49, H168 1.49, Si160 2.34, Si164 2.34", "H168": "Si159 1.49"}, "loewdin_charges_e": {"Si159": 0.24, "H168": -0.06, "mean of all atoms": 0.05}, "homo_lumo_gap_eV": {"r²SCAN+rVV10": 6.35, "HSE06-D3(BJ)": 6.88}}, {"state": "the adsorbed complex", "is": "a minimum off the path, the lowest that was found with the gas whole, which may lie at another site", "energy_eV": -0.57, "lengths_Å": {"Si159–H168": 1.5, "H167–Si15": 1.73, "Si164–Si15": 3.21}, "bonded_neighbours_Å": {"Si15": "H167 1.73, Si27 2.33, Si31 2.35, Si16 2.39", "Si159": "H169 1.49, H168 1.50, Si164 2.33, Si160 2.34", "Si164": "H166 1.48, H165 1.49, H167 1.60, Si159 2.33", "H167": "Si164 1.60, Si15 1.73", "H168": "Si159 1.50"}, "loewdin_charges_e": {"Si15": 0.23, "Si159": 0.24, "Si164": 0.5, "H167": -0.1, "H168": -0.07, "mean of all atoms": 0.04}, "gap_eV": {"r²SCAN+rVV10": 1.05, "HSE06-D3(BJ)": 1.43}, "dipole_e_Å": 0.38, "other_bonds_since_the_reactants": "Si15–H167 formed"}, {"state": "the path's start", "is": "a minimum", "energy_eV": -0.47, "lengths_Å": {"Si159–Si15": 3.87, "H168–Si11": 1.75, "Si159–H168": 1.59}, "bonded_neighbours_Å": {"Si11": "H168 1.75, Si27 2.32, Si23 2.34, Si12 2.40", "Si15": "Si27 2.37, Si31 2.40, Si16 2.44", "Si159": "H169 1.48, H168 1.59, Si160 2.34, Si164 2.35", "H168": "Si159 1.59, Si11 1.75"}, "loewdin_charges_e": {"Si11": 0.22, "Si15": -0.24, "Si159": 0.33, "H168": -0.07, "mean of all atoms": 0.04}, "gap_eV": {"r²SCAN+rVV10": 1.05, "HSE06-D3(BJ)": 1.44}, "dipole_e_Å": 0.52}, {"state": "the saddle", "is": "a saddle", "energy_eV": -0.42, "lengths_Å": {"Si159–Si15": 3.37, "H168–Si11": 1.74, "Si159–H168": 1.64}, "angles_deg": {"H168–Si159–Si15": 72, "Si159–H168–Si11": 149}, "imaginary_wavenumber_per_cm": 37, "bonded_neighbours_Å": {"Si11": "H168 1.74, Si27 2.32, Si23 2.35, Si12 2.40", "Si15": "Si27 2.35, Si31 2.40, Si16 2.43", "Si159": "H169 1.49, H168 1.64, Si164 2.33, Si160 2.35", "H168": "Si159 1.64, Si11 1.74"}, "loewdin_charges_e": {"Si11": 0.19, "Si15": -0.17, "Si159": 0.28, "H168": -0.09, "mean of all atoms": 0.04}, "gap_eV": {"r²SCAN+rVV10": 1.07, "HSE06-D3(BJ)": 1.39}, "dipole_e_Å": 0.34}, {"state": "the path's end", "is": "a minimum", "energy_eV": -2.78, "lengths_Å": {"Si159–Si15": 2.35, "H168–Si11": 1.49, "Si159–H168": 3.62}, "bonded_neighbours_Å": {"Si11": "H168 1.49, Si23 2.36, Si27 2.36, Si12 2.41", "Si15": "Si159 2.35, Si27 2.36, Si31 2.36, Si16 2.41", "Si159": "H169 1.50, Si160 2.34, Si164 2.34, Si15 2.35", "H168": "Si11 1.49"}, "loewdin_charges_e": {"Si11": 0.14, "Si15": 0.02, "Si159": 0.09, "H168": -0.05, "mean of all atoms": 0.04}, "gap_eV": {"r²SCAN+rVV10": 1.97, "HSE06-D3(BJ)": 2.42}, "dipole_e_Å": 0.22}]}, "structures": {"about": "Positions in Å of the reacting groups and the atoms that hold them, with the vacuum along +z. The slab is periodic in its plane, so two bonded atoms may be printed a cell apart. The minima and saddles are r²SCAN+rVV10's.", "the path's start": "Si11 8.47 7.77 14.66; Si12 10.86 7.71 14.94; Si15 8.28 11.50 15.28; Si16 10.71 11.53 15.02; Si23 7.76 5.73 13.77; Si27 7.81 9.78 13.71; Si31 7.82 13.35 13.83; Si159 6.77 8.45 17.11; Si160 5.97 6.37 17.82; H161 5.64 5.54 16.63; H162 7.04 5.70 18.61; H163 4.77 6.55 18.66; Si164 7.49 10.00 18.71; H165 7.18 9.44 20.06; H166 8.96 10.19 18.61; H167 6.75 11.26 18.50; H168 8.08 7.97 16.35; H169 5.91 9.03 16.05", "the saddle": "Si11 8.46 7.78 14.72; Si12 10.85 7.72 14.95; Si15 8.32 11.43 15.17; Si16 10.74 11.51 15.01; Si23 7.76 5.74 13.79; Si27 7.82 9.73 13.64; Si31 7.80 13.36 13.84; Si159 6.86 9.17 17.20; Si160 6.26 7.13 18.19; H161 6.02 6.13 17.11; H162 7.38 6.63 19.03; H163 5.05 7.25 19.03; Si164 7.55 10.85 18.66; H165 7.10 10.59 20.06; H166 9.03 10.93 18.66; H167 6.96 12.11 18.16; H168 7.98 8.39 16.28; H169 5.79 9.56 16.25", "the path's end": "Si11 8.40 7.69 14.98; Si12 10.81 7.68 14.99; Si15 8.38 11.52 14.99; Si16 10.79 11.53 14.99; Si23 7.80 5.77 13.76; Si27 7.81 9.61 13.74; Si31 7.79 13.45 13.77; Si159 7.34 11.21 17.08; Si160 8.92 10.42 18.61; H161 8.26 9.85 19.81; H162 9.76 9.37 17.98; H163 9.80 11.54 19.02; Si164 6.24 13.12 17.86; H165 5.22 12.74 18.87; H166 7.20 14.06 18.47; H167 5.55 13.80 16.73; H168 7.86 7.69 16.37; H169 6.30 10.16 16.86"}, "notes_on_the_results": {"doubts": ["At the saddle none of the step's own bonds is clearly forming or breaking: each is either well beyond a bond's length or little changed by the unstable mode, in which H165 moves most. So it's either a very loose saddle or that of another motion on the way, such as a group's turning. Values that rest on it are this path's, and a better path may lie lower."]}, "run_times": ["relaxations with the learned potential PET-MAD and D3(BJ) (158 atoms): 51 s on 8 vCPUs (AMD EPYC).", "r²SCAN+rVV10 relaxation in our DFT code, with the learned potential PET-MAD choosing the steps, 12 runs (158 to 169 atoms): 43 to 431 s each on 16 vCPUs (AMD EPYC, Intel Xeon).", "r²SCAN+rVV10 single point in our DFT code, with a search for lower electronic states, 15 runs (158 to 169 atoms): 130 to 424 s each on 16 vCPUs (AMD EPYC, AMD EPYC 9755, Intel Xeon, Intel Xeon 6975P-C).", "search for the step's paths with the learned potential PET-MAD and D3(BJ) (169 atoms): 3,640 s on 16 vCPUs (Intel Xeon).", "r²SCAN+rVV10 relaxation of a molecule in our DFT code, with the learned potential PET-MAD choosing the steps (11 atoms): 22 s on 8 vCPUs (AMD EPYC).", "r²SCAN+rVV10 single point of a molecule in our DFT code, with a search for lower electronic states (11 atoms): 31 s on 8 vCPUs (AMD EPYC).", "r²SCAN+rVV10 search for saddles and their ends in our DFT code, with the learned potential PET-MAD choosing the steps (169 atoms): 1,971 s on 16 vCPUs (AMD EPYC).", "search for the lowest product with the learned potential PET-MAD and D3(BJ) (169 atoms): 364 s on 16 vCPUs (Intel Xeon).", "rev-vdW-DF2 single point of a molecule in our DFT code, with a search for lower electronic states (11 atoms): 13 s on 8 vCPUs (AMD EPYC).", "RPBE single point of a molecule in our DFT code, with a search for lower electronic states (11 atoms): 8 s on 8 vCPUs (AMD EPYC).", "HSE06-D3(BJ) single point of a molecule in our DFT code, with a search for lower electronic states (11 atoms): 28 s on 8 vCPUs (AMD EPYC).", "rev-vdW-DF2 single point in our DFT code, with a search for lower electronic states (158 atoms): 150 s on 16 vCPUs (AMD EPYC).", "RPBE single point in our DFT code, with a search for lower electronic states (158 atoms): 111 s on 16 vCPUs (AMD EPYC).", "HSE06-D3(BJ) single point in our DFT code, with a search for lower electronic states (158 atoms): 21 s on one H200.", "rev-vdW-DF2 single points on 4 structures in our DFT code, with a search for lower electronic states (169 atoms): 318 s on 16 vCPUs (AMD EPYC).", "RPBE single points on 4 structures in our DFT code, with a search for lower electronic states (169 atoms): 510 s on 16 vCPUs (AMD EPYC).", "HSE06-D3(BJ) single points on 4 structures in our DFT code, with a search for lower electronic states (169 atoms): 91 s on one H100.", "r²SCAN+rVV10 force constants by finite differences in our DFT code, 5 runs (158 to 169 atoms): 1,336 to 4,127 s each on 16 vCPUs (AMD EPYC, Intel Xeon).", "r²SCAN+rVV10 force constants by finite differences in our DFT code (11 atoms): 328 s on 8 vCPUs (AMD EPYC)."]}